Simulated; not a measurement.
{"formula": "LaTa2O5N", "space_group": "P2_1", "property": "relaxed structure and formation energy", "method": {"name": "r²SCAN", "program": "dft", "known_error": "On oxides and halides in our tests, it missed measured formation enthalpies by 0.07 eV per atom and volumes by 1% on average. Its competing phases and elements may have used any of our builds. Put on one zero, their energies agreed within 0.13 meV per atom in nine of ten, but about one magnetic run in fifty ended in another state."}, "notes": ["A learned potential took the relaxation's first steps, and DFT finished it. No distortion of lower symmetry was looked for, except any that an order of spins or orbitals brings, so the crystal may be unstable against one.", "The values with spin–orbit coupling rest on a further run, with no atom moved. All the others leave it out.", "The hull is built from a list of measured and predicted phases of these elements, in the same method. Most of those were relaxed by a learned potential and then loosely by DFT, which in a few left the potential's cell as it was.", "In our tests the cohesive energies of 22 transition metals missed by 0.4 eV per atom on average, and a compound carries its elements' errors in proportion.", "A label such as La1 counts that element's sites, in the structure's order.", "The formation energy is relative to double hcp La, bcc Ta, O₂ molecules and N₂ molecules.", "The relaxed crystal is itself among the listed phases, one from the Materials Project.", "The gap in r²SCAN is typically 20 to 30% too narrow, by our tests."], "structure": {"cell": {"a": 5.508, "b": 11.182, "c": 7.665, "beta": 90.1}, "sites": [["La", "2a", 0.2038, 0, -0.0008], ["La", "2a", 0.2912, 0.9258, 0.5009], ["Ta", "2a", 0.2072, 0.3189, 0.2525], ["Ta", "2a", 0.2222, 0.3249, 0.747], ["Ta", "2a", 0.2864, 0.6178, 0.7436], ["Ta", "2a", 0.2912, 0.61, 0.253], ["O", "2a", 0.0248, 0.496, 0.2853], ["O", "2a", 0.0307, 0.4921, 0.7165], ["O", "2a", 0.1059, 0.3474, 0.9994], ["O", "2a", 0.1199, 0.7556, 0.2987], ["O", "2a", 0.2089, 0.6099, 0.0012], ["O", "2a", 0.3789, 0.1739, 0.1916], ["O", "2a", 0.3818, 0.1762, 0.809], ["O", "2a", 0.3998, 0.5907, 0.4989], ["O", "2a", 0.4749, 0.4468, 0.2139], ["O", "2a", 0.4885, 0.4375, 0.788], ["N", "2a", 0.1245, 0.7603, 0.6997], ["N", "2a", 0.2979, 0.3216, 0.5008]], "relaxed_in": "r²SCAN", "before_relaxation": {"source": "a calculated one from the Materials Project", "space_group": "P2_1", "cell": {"a": 5.533, "b": 11.316, "c": 7.73, "beta": 90.12}, "sites": [["La", "2a", 0.2026, 0, 0.0003], ["La", "2a", 0.2956, 0.92, 0.5016], ["Ta", "2a", 0.2028, 0.3175, 0.2525], ["Ta", "2a", 0.2182, 0.3236, 0.7465], ["Ta", "2a", 0.2883, 0.6135, 0.7438], ["Ta", "2a", 0.2939, 0.6061, 0.2526], ["O", "2a", 0.0231, 0.4909, 0.2838], ["O", "2a", 0.0258, 0.488, 0.7168], ["O", "2a", 0.1012, 0.344, 0.9994], ["O", "2a", 0.1196, 0.7508, 0.3011], ["O", "2a", 0.205, 0.6064, 0.0008], ["O", "2a", 0.3806, 0.1734, 0.1912], ["O", "2a", 0.3829, 0.1755, 0.8089], ["O", "2a", 0.3997, 0.5864, 0.4988], ["O", "2a", 0.4787, 0.4452, 0.2132], ["O", "2a", 0.4875, 0.4366, 0.7879], ["N", "2a", 0.1233, 0.7552, 0.6962], ["N", "2a", 0.2993, 0.3201, 0.5006]]}}, "values": {"formation_energy_eV_per_atom": -3.048, "energy_above_hull_meV_per_atom": 26, "cohesive_energy_eV_per_atom": 7.36, "band_gap_eV": 2.85, "gap_is_direct": false, "least_direct_gap_eV": 2.95, "density_g_per_cm3": 8.37, "volume_Å3_per_atom": 13.11, "magnetic_order": "none", "formation_energy_with_spin_orbit_eV_per_atom": -3.045, "band_gap_with_spin_orbit_eV": 2.82, "least_direct_gap_with_spin_orbit_eV": 2.92, "dimensions_of_bonding": 3, "is_polar": true, "nearest_neighbours_Å": {"Ta–N": 1.86, "Ta–O": 1.91, "La–O": 2.41}, "neighbours": {"La1": "8 O at 2.41 to 2.64 Å [1 more O at 3.46 Å]", "La2": "6 O at 2.51 to 2.63 Å and 2 N at 2.55 and 2.57 Å [1 more N at 3.45 Å]", "Ta1": "4 O at 1.93 to 2.24 Å and 2 N at 1.97 and 1.98 Å [TaO₄N₂ octahedron, uneven bonds, angles 74 to 103°]", "Ta2": "1 N at 1.93 Å and 5 O at 1.94 to 2.16 Å [TaNO₅ octahedron, uneven bonds, angles 80 to 100°]", "Ta3": "1 N at 1.86 Å and 5 O (4 at 2.00 to 2.02 and 1 at 2.33 Å) [TaNO₅ octahedron, uneven bonds, angles 75 to 104°]", "Ta4": "6 O at 1.91 to 2.11 Å [TaO₆ octahedron, uneven bonds, angles 79 to 100°]", "O1 and O10": "2 Ta (1 at 1.96 and 1 at 2.24 to 2.33 Å) and 2 La at 2.45 to 2.53 Å", "O2 and O9": "2 Ta at 2.00 to 2.16 Å (104 to 105° apart) and 2 La at 2.48 to 2.55 Å", "O3, O4, O5, O6, O7 and O8": "2 Ta at 1.91 to 2.07 Å (131 to 154° apart) and 1 La at 2.41 to 2.64 Å", "N1 and N2": "2 Ta at 1.86 to 1.98 Å (134 to 153° apart) and 1 La at 2.55 to 2.57 Å"}, "shortest_distances_of_other_pairs_Å": {"Ta–Ta": 3.29, "La–Ta": 3.48, "La–La": 3.94}, "lowest_mixture_of_other_formulas": [{"formula": "LaTaO4", "space_group": "P2_1/c", "share_of_atoms": 0.667, "formation_energy_eV_per_atom": -3.521, "structure_is_from": "the Materials Project"}, {"formula": "TaON", "space_group": "P2_1/c", "share_of_atoms": 0.333, "formation_energy_eV_per_atom": -2.179, "structure_is_from": "the Materials Project"}], "energy_above_that_mixture_meV_per_atom": 26}, "notes_on_the_results": {"notes": ["Through its 8 O, La1 shares edges with 2 La and 6 Ta, and corners with 4 Ta. Through its 6 O and 2 N, La2 shares edges with 2 La and 6 Ta, and corners with 4 Ta. Through its 4 O and 2 N, Ta1 shares edges with 3 La and 1 Ta, and corners with 2 La and 4 Ta (Ta–N/O–Ta 131 to 153°). Through their 5 O and 1 N, Ta2 and Ta3 each share edges with 3 La and 1 Ta, and corners with 2 La and 4 Ta (Ta–O/N–Ta 131 to 154°). Through its 6 O, Ta4 shares edges with 3 La and 1 Ta, and corners with 2 La and 4 Ta (Ta–O–Ta 132 to 154°).", "Another structure of this formula, one from the Materials Project in space group Pc, lies 5 meV per atom above the crystal, which counts as a tie, and has nearly the same volume.", "No moments survive from a start with parallel spins.", "The band gap is indirect, from the zone-boundary point k = (0, 0, 0.5) to Γ. The least direct gap lies at Γ. Here k is in the reciprocal axes of the conventional cell."]}, "run_times": {"relaxation_and_ground_state": ["The learned potential PET-MAD, first guess at the structure, which DFT may not use (36 atoms): 19 s on 4 vCPUs (AMD EPYC).", "r²SCAN single point, 2 runs (36 atoms): 21 s (24 k-points, spin-polarised) and 31 s (84 k-points) on 16 vCPUs (AMD EPYC).", "r²SCAN single point (36 atoms, 18 k-points): 53 s on 4 vCPUs (AMD EPYC).", "r²SCAN relaxation (36 atoms, 24 k-points, 6 steps): 22 s on 16 vCPUs (AMD EPYC).", "r²SCAN single point with band energies, 2 runs (36 atoms, 24 k-points): 30 s (bands at 27 k-points) and 41 s (bands at 75 k-points) on 16 vCPUs (AMD EPYC).", "r²SCAN+SOC single point with band energies (36 atoms, 18 k-points, bands at 13 k-points): 54 s on 16 vCPUs (AMD EPYC).", "Together these used 58 vCPU-minutes."]}}